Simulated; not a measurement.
{"fragment": "CoCp2", "formula": "CoC10H10", "abbreviations": {"Cp": "cyclopentadienyl, C5H5"}, "face": "CoAl(110)", "about": "Part of a network of reactions for the thermal atomic layer deposition of CoAl on itself. The slab was cut from the crystal at rev-vdW-DF2's lattice (a = 2.839 Å), and is 6.2 Å thick, with its lowest 50% of atoms held and Al and Co outermost. It's the face that NiAl and RhAl have lowest in rev-vdW-DF2, and its surface energy is 5% above that of CoAl's own lowest, (210), at the middle of the film's range of chemical potentials. In rev-vdW-DF2's tests of this slab with Cl, CO and an adatom, a finer k-mesh than the energies' moved an energy of adsorption by up to 0.02 eV (0.8%), a wider cell (where the site was the same) by 0.006 eV (0.3%), and more held layers by 0.04 eV (1.9%), where the percentages are of those energies' mean size. The clean slab has no moment in rev-vdW-DF2, but r²SCAN+rVV10 has a magnetic state that is 41 meV an atom lower, which isn't used.", "method": "Plane-wave PAW DFT. rev-vdW-DF2 made the structures and vibrations, from starts that learned potentials proposed, and r²SCAN+rVV10, optB88-vdW and RPBE are single points on those structures. optB88-vdW is close kin to rev-vdW-DF2, so their agreement shows little, and RPBE has no dispersion, so it binds large fragments too weakly. A star marks what is adsorbed. Each fragment is alone in its cell on a clean face, where a film that grows is crowded and rough. Energies are electronic, with no zero-point energy unless they say so. The slab is Al56Co56, with its lowest 56 atoms held, in a cell of 1.60 nm² by 25 Å, with a dipole correction. Its k-mesh is 2×2 shifted for structures and 2×2 shifted for energies, which are extrapolated from a Gaussian smearing of 0.2 eV. Each energy had a search for lower electronic states. rev-vdW-DF2's also tested for a magnet, and the other methods have spin only where it found one. Free molecules and solids were relaxed in rev-vdW-DF2 too, in cells and meshes of their own, and each method has one cutoff for them and the slab. Atoms count as bonded within 1.22 times the sum of their covalent radii plus 0.1 Å, and hollows of different stacking aren't told apart. Wavenumbers are with the slab held still, so by the reduced mass the stretch of a bond to one of its atoms is too low, by up to about half where that atom is much the lighter.", "search": "The learned potential PET-MAD relaxed 112 starts, which were made by bringing the free molecule down onto the face, so a form that lies behind a barrier isn't among them. It then tried 96 changes to the lowest. Another learned potential relaxed 144 more starts. DFT relaxed 4 of the proposed structures. Its metal stayed off the slab. ", "known_errors": ["Against 9 binding energies of H, O and small molecules on Ru, Rh and Ir, derived from measurements, the mean absolute error was 0.33 eV (29% of the mean size) in rev-vdW-DF2, 0.49 (43%) in r²SCAN+rVV10, 0.33 (29%) in optB88-vdW and 0.29 (25%) in RPBE. In rev-vdW-DF2, all of them were too strong. RPBE's error is mostly that of NH₃ and two alkanes, which it binds too weakly or not at all. In rev-vdW-DF2, 7 differences between them of over 0.2 eV (0.61 on average) were 25% off, and 100% had the right sign. So rev-vdW-DF2 missed our pass mark (0.2 eV and 25%, with differences under 50% off and 85% right in sign). Trends between faces are barely tested. No measured case had a halogen, a precursor or a large ligand, or was on Mo or a compound.", "In all 26 whole reactions that were checked against tabulated enthalpies (of metal halides, carbonyls and RuO₄), all four methods put the way from the gaseous precursor to the film too far uphill, by a mean 1.6 to 1.9 eV a molecule (47% to 57% of the mean size). Their spread doesn't show this error, and how it's shared among the steps is unknown.", "A random 75 early fragments were searched again, about three times as hard and from another seed. In rev-vdW-DF2 that found a state over 0.1 eV lower (3% of a mean formation energy) in 6 of them, by at most 0.8 eV. The larger ones among them had had about 50 to 65 starts on PET-MAD, where later ones have 112."], "adsorption_energy_eV": {"reaction": "CoCp2(g) → CoCp2*", "unpaired_electrons_in_the_gas": 1, "rev-vdW-DF2": -1.34, "r²SCAN+rVV10": -1.46, "optB88-vdW": -1.2, "RPBE": 0.12, "range": "1.58 eV, 153% of their mean size (0.26 eV without RPBE)", "signs": "differ, but only by RPBE's"}, "formation_energy_eV": {"reaction": "Co(solid) + 10 CH4(g) → CoCp2* + 15 H2(g)", "rev-vdW-DF2": 11.03, "r²SCAN+rVV10": 12.34, "optB88-vdW": 11.15, "RPBE": 13.67, "range": "2.64 eV, 22% of their mean size (1.31 eV without RPBE)", "signs": "agree"}, "desorption": {"about": "Whole, by detailed balance with an ideal gas, assuming that every collision sticks with no barrier, on 15 sites a nm². It may react sooner. The adsorbate's atoms vibrate harmonically on a rigid slab, with imaginary modes and those under 50 cm⁻¹ raised to that, which understates the entropy of what is loosely bound.", "°C": [200, 300, 400], "rev-vdW-DF2_zero_point_change_on_adsorbing_eV": -0.03, "free_energy_of_adsorption_at_10_Pa_eV": {"rev-vdW-DF2": [0.05, 0.35, 0.64], "r²SCAN+rVV10": [-0.06, 0.23, 0.53], "optB88-vdW": [0.19, 0.49, 0.78]}, "log10_rate_constant_per_s": {"rev-vdW-DF2": [4.3, 6.8, 8.5], "r²SCAN+rVV10": [3.1, 5.8, 7.6], "optB88-vdW": [5.8, 8.0, 9.6], "range": [2.7, 2.2, 2.0]}, "unbound_at_this_structure_or_too_weakly_bound_for_a_rate_in": ["RPBE"]}, "in_rev-vdW-DF2": {"bonded": "C to 1 Co (×2); H to 1 Co (×2)", "bonds_to_the_slab_Å": {"C2–Co(s)": [2.07], "H3–Co(s)": [1.67], "C4–Co(s)": [2.06], "H5–Co(s)": [1.67]}, "own_bonds_Å": {"Co1–C2": 2.15, "C2–H3": 1.18, "Co1–C4": 2.15, "C2–C4": 1.47, "C4–H5": 1.19, "Co1–C6": 2.04, "C4–C6": 1.44, "Co1–C8": 2.02, "C6–C8": 1.43, "Co1–C10": 2.04, "C2–C10": 1.44, "C8–C10": 1.43, "Co1–C12": 2.06, "Co1–C14": 2.06, "C12–C14": 1.43, "Co1–C16": 2.06, "C14–C16": 1.43, "Co1–C18": 2.06, "C16–C18": 1.43, "Co1–C20": 2.07, "C12–C20": 1.43, "C18–C20": 1.43}, "bader_charge_e": 0.03, "bader_charges_e": {"Co1": 0.69, "C2": -0.24, "C4": -0.25, "C6": -0.1, "C8": -0.09, "C10": -0.1, "C12": -0.1, "C14": -0.1, "C16": -0.1, "C18": -0.1, "C20": -0.1}, "work_function_eV": {"clean": 5.01, "with_it": 3.59}, "d_band_centre_of_the_bonded_atoms_when_clean_eV": -0.72, "largest_move_of_a_slab_atom_Å": 0.17, "wavenumbers_cm-1": "30 34 49 70 79 136 166 193 222 296 308 319 390 394 466 471 540 564 565 723 746 789 808 810 810 818 825 829 843 858 889 892 911 961 993 994 1025 1039 1040 1062 1106 1113 1200 1243 1287 1323 1326 1332 1346 1384 1388 1404 1404 2043 2074 3101 3115 3118 3123 3134 3136 3144 3152", "poses_and_their_eV_above_it_on_the_structures_mesh": [["C to 1 Co (×2); H to 1 Co (×2)", 0.0], ["no bond to the slab", 0.02], ["C to 1 Al and 2 Co; H to 1 Co; C to 1 Co", 0.02]], "structure_Å": "Co1 0.00 0.00 3.71; C2 0.16 1.08 1.86; H3 1.22 0.71 1.52; C4 -1.05 0.24 1.85; H5 -1.05 -0.90 1.51; C6 -1.82 0.59 3.02; H7 -2.78 0.15 3.29; C8 -1.16 1.66 3.71; H9 -1.52 2.17 4.60; C10 0.08 1.92 3.03; H11 0.82 2.67 3.32; C12 -0.30 -1.67 4.88; H13 -1.26 -2.14 5.06; C14 0.28 -0.61 5.66; H15 -0.17 -0.14 6.53; C16 1.53 -0.26 5.06; H17 2.20 0.53 5.39; C18 1.73 -1.10 3.92; H19 2.57 -1.07 3.23; C20 0.60 -1.97 3.81; H21 0.45 -2.71 3.02; Co(s) 0.91 1.14 -0.07; Co(s) -1.35 -0.46 -0.07"}, "doubts": ["Some of these results are doubtful; see the notes after them."], "notes_on_the_results": {"doubts": ["It had the program's warning on its electronic state: unconfirmed nonmagnetic state."]}, "run_times": ["a search for a fragment's poses with the learned potential PET-MAD (133 atoms): 1,696 s on 16 vCPUs (AMD EPYC).", "relaxations with a learned potential, and not DFT (133 atoms): 30 s on one shared H100.", "rev-vdW-DF2 relaxation of a slab, 5 runs (112 to 133 atoms): 90 to 1,075 s each on 16 vCPUs (AMD EPYC).", "rev-vdW-DF2 single point on a slab, with a search for lower electronic states, 4 runs (112 to 133 atoms): 39 to 2,654 s each on 16 vCPUs (AMD EPYC).", "r²SCAN+rVV10 single point on a slab, with a search for lower electronic states, 2 runs (112 to 133 atoms): 229 to 312 s each on 16 vCPUs (AMD EPYC).", "optB88-vdW single point on a slab, with a search for lower electronic states, 2 runs (112 to 133 atoms): 59 to 70 s each on 16 vCPUs (AMD EPYC).", "RPBE single point on a slab, with a search for lower electronic states, 2 runs (112 to 133 atoms): 37 to 67 s each on 16 vCPUs (AMD EPYC).", "rev-vdW-DF2 force constants of an adsorbate by finite differences in the DFT code, 4 runs (133 atoms): 666 to 1,390 s each on 16 vCPUs (AMD EPYC)."]}